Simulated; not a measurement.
{"series": "Permittivity and gap: Ruddlesden–Popper Srₙ₊₁HfₙO₃ₙ₊₁, stress-free", "what_changes": "n", "about": "These values are gathered from the members' own records, and the series may have further members that aren't given here. A pair of members is compared in the methods that have both. The methods disagree on it if two put it in opposite orders, each by more than any stated margin, and it's otherwise too close to tell if one is within that margin. Signs are counted likewise. A percentage is null where the mean size is within the margin. Agreement between methods doesn't show that they're right.", "quantities": [{"quantity": "1000 over the mean static permittivity", "methods_and_checks": ["DFT in VASP at 0 K, in small ordered cells, from structures that the learned potential PET-MAD proposed. Each functional has its own relaxations. A ferroelectric cell's permittivity is that of one frozen domain. So a dopant or strain that makes it more polar can lower it here, and yet raise it at room temperature, by bringing the Curie point nearer. No such permittivity has a check against measurements. Of the checks against measurements that bear on such cells, r²SCAN+rVV10 passed 2 and missed none, as the members' records say."], "members": [{"member": "1", "r²SCAN+rVV10": 51.2, "PBEsol": 48.4, "LDA": 51.2}, {"member": "2", "note": "By formal charges, its ions' shifts give a polarisation in µC/cm² of 3.8 in r²SCAN+rVV10, 5.4 in PBEsol and 5.7 in the LDA.", "r²SCAN+rVV10": 41.9, "PBEsol": 40.0, "LDA": 43.1}, {"member": "3", "note": "Its own record lists a doubt.", "r²SCAN+rVV10": 40.1, "PBEsol": 38.1, "LDA": 40.9}, {"member": "4", "note": "By formal charges, its ions' shifts give a polarisation in µC/cm² of 2.3 in r²SCAN+rVV10, 3.1 in PBEsol and 3.3 in the LDA.", "r²SCAN+rVV10": 40.0, "PBEsol": 37.7, "LDA": 40.5}, {"member": "∞, the perovskite", "r²SCAN+rVV10": 36.4, "PBEsol": 33.3, "LDA": 36.0}], "agreement": {"margin": 0.5, "all methods": {"on_each_member's_sign": {"agree": 5, "disagree": 0}, "on_each_pair's_order": {"agree": 9, "disagree": 0, "too_close_to_tell": 1}}, "PBEsol against r²SCAN+rVV10": {"on_each_member's_sign": {"agree": 5, "disagree": 0}, "on_each_pair's_order": {"agree": 9, "disagree": 0, "too_close_to_tell": 1}, "mean_difference": -2.42, "mean_absolute_difference_as_percent_of_the_mean_size": 5.8, "mean_absolute_difference_in_changes_between_members_as_percent_of_their_mean_size": 10.2}, "LDA against r²SCAN+rVV10": {"on_each_member's_sign": {"agree": 5, "disagree": 0}, "on_each_pair's_order": {"agree": 9, "disagree": 0, "too_close_to_tell": 1}, "mean_difference": 0.42, "mean_absolute_difference_as_percent_of_the_mean_size": 1.4, "mean_absolute_difference_in_changes_between_members_as_percent_of_their_mean_size": 12.7}}}, {"quantity": "the permittivity between fields of ±1 MV/cm along the most polarisable axis", "methods_and_checks": ["DFT in VASP at 0 K, in small ordered cells, from structures that the learned potential PET-MAD proposed. Each functional has its own relaxations. For such cells it has no check against measurements."], "members": [{"member": "1", "r²SCAN+rVV10": 22.3, "PBEsol": 23.7, "LDA": 22.3}, {"member": "2", "r²SCAN+rVV10": 27.4, "PBEsol": 28.7, "LDA": 26.3}, {"member": "3", "note": "Its own record lists a doubt.", "r²SCAN+rVV10": 28.0, "PBEsol": 29.4, "LDA": 27.1}, {"member": "4", "r²SCAN+rVV10": 27.2, "PBEsol": 28.9, "LDA": 26.6}, {"member": "∞, the perovskite", "r²SCAN+rVV10": 28.1, "PBEsol": 31.4, "LDA": 29.2}], "agreement": {"margin": 0.8, "all methods": {"on_each_member's_sign": {"agree": 5, "disagree": 0}, "on_each_pair's_order": {"agree": 5, "disagree": 0, "too_close_to_tell": 5}}, "PBEsol against r²SCAN+rVV10": {"on_each_member's_sign": {"agree": 5, "disagree": 0}, "on_each_pair's_order": {"agree": 5, "disagree": 0, "too_close_to_tell": 5}, "mean_difference": 1.82, "mean_absolute_difference_as_percent_of_the_mean_size": 6.8, "mean_absolute_difference_in_changes_between_members_as_percent_of_their_mean_size": 34.7}, "LDA against r²SCAN+rVV10": {"on_each_member's_sign": {"agree": 5, "disagree": 0}, "on_each_pair's_order": {"agree": 5, "disagree": 0, "too_close_to_tell": 5}, "mean_difference": -0.3, "mean_absolute_difference_as_percent_of_the_mean_size": 2.8, "mean_absolute_difference_in_changes_between_members_as_percent_of_their_mean_size": 42.7}}}, {"quantity": "the gap, in eV", "methods_and_checks": ["DFT in VASP at 0 K, in small ordered cells, from structures that the learned potential PET-MAD proposed. Each functional has its own relaxations, but for the hybrids and any G₀W₀, which are on the r²SCAN+rVV10 structures. Of the checks against measurements that bear on such cells, HSE06 passed 1 and missed none, as the members' records say."], "members": [{"member": "1", "r²SCAN+rVV10": 4.36, "PBEsol": 3.72, "LDA": 3.65, "HSE06": 5.43, "dielectric-dependent hybrid": 6.12}, {"member": "2", "r²SCAN+rVV10": 4.79, "PBEsol": 4.2, "LDA": 4.17, "HSE06": 5.87, "dielectric-dependent hybrid": 6.5}, {"member": "3", "note": "Its own record lists a doubt.", "r²SCAN+rVV10": 4.76, "PBEsol": 4.18, "LDA": 4.18, "HSE06": 5.83, "dielectric-dependent hybrid": 6.43}, {"member": "4", "r²SCAN+rVV10": 4.76, "PBEsol": 4.19, "LDA": 4.15, "HSE06": 5.85, "dielectric-dependent hybrid": 6.43}, {"member": "∞, the perovskite", "r²SCAN+rVV10": 4.78, "PBEsol": 4.18, "LDA": 4.14, "HSE06": 5.86, "dielectric-dependent hybrid": 6.39}], "agreement": {"margin": 0.02, "all methods": {"on_each_member's_sign": {"agree": 5, "disagree": 0}, "on_each_pair's_order": {"agree": 4, "disagree": 1, "too_close_to_tell": 5}}, "PBEsol against r²SCAN+rVV10": {"on_each_member's_sign": {"agree": 5, "disagree": 0}, "on_each_pair's_order": {"agree": 4, "disagree": 0, "too_close_to_tell": 6}, "mean_difference": -0.596, "mean_absolute_difference_as_percent_of_the_mean_size": 12.7, "mean_absolute_difference_in_changes_between_members_as_percent_of_their_mean_size": 18.2}, "LDA against r²SCAN+rVV10": {"on_each_member's_sign": {"agree": 5, "disagree": 0}, "on_each_pair's_order": {"agree": 4, "disagree": 0, "too_close_to_tell": 6}, "mean_difference": -0.632, "mean_absolute_difference_as_percent_of_the_mean_size": 13.5, "mean_absolute_difference_in_changes_between_members_as_percent_of_their_mean_size": 33.0}, "HSE06 against r²SCAN+rVV10": {"on_each_member's_sign": {"agree": 5, "disagree": 0}, "on_each_pair's_order": {"agree": 5, "disagree": 0, "too_close_to_tell": 5}, "mean_difference": 1.08, "mean_absolute_difference_as_percent_of_the_mean_size": 23.0, "mean_absolute_difference_in_changes_between_members_as_percent_of_their_mean_size": 5.7}, "dielectric-dependent hybrid against r²SCAN+rVV10": {"on_each_member's_sign": {"agree": 5, "disagree": 0}, "on_each_pair's_order": {"agree": 6, "disagree": 0, "too_close_to_tell": 4}, "mean_difference": 1.68, "mean_absolute_difference_as_percent_of_the_mean_size": 35.9, "mean_absolute_difference_in_changes_between_members_as_percent_of_their_mean_size": 38.6}}}]}